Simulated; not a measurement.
{"formula": "CaTi4N6", "space_group": "Cmcm", "property": "orbital make-up of the electronic states", "method": {"name": "r²SCAN, with Löwdin's projections of the states", "program": "our DFT code", "known_error": "In our tests on 61 crystals, our DFT code and VASP agreed within 0.05 eV on a centre and 1 point on a share nine times in ten, but another choice of orbitals often changes a share by 10 to 60% of itself, and typically moves a centre by 0.1 eV, or by 0.3 for an early metal's d and 0.7 for a metal's p."}, "notes": ["Our DFT code projects the states on free atoms' orbitals, made orthogonal by Löwdin's method, and our own script averages over energy, so counts and shares are approximate.", "A shell's centre is the mean energy of the middle 80% of its filled states, over all its element's atoms, and its marks are the means around their 10% and 90% points. Its count includes its share of the bonds, so a formally empty shell has one too.", "What a shell has below the lowest energy that is counted, as in the 2s bands of N, O and F, is left out, so its count can be short.", "Energies are from the valence-band top, and states are counted down to −12 eV. A shell may have gaps between its marks, so its centre is a mean and needn't be a level. Weight in a distant band can pull a mark far out, and the centre too.", "The shares of the highest filled and the lowest empty state are means over any states that are degenerate with them. Those within 0.3 eV can differ, since a flatter band nearby can outweigh that state.", "The rest of the states lies in shells that aren't named, such as most elements' outer s, or in no orbital, as between the atoms. Most metals' empty p shells aren't projected on, so their neighbours' counts and shares take in part of that weight.", "The empty d shell of Ca is projected on for the shares, and not for the counts.", "The d shell of Ca is wide enough to take in part of the neighbours' states, so its weight in the filled states can be too high."], "values": {"filled_shells": {"Ti 3d": {"electrons_per_atom": 2.2, "centre_eV": -3.16, "lower_mark_eV": -4.8, "upper_mark_eV": -1.4}, "N 2p": {"electrons_per_atom": 4.2, "centre_eV": -2.81, "lower_mark_eV": -4.7, "upper_mark_eV": -0.9}}, "shares_within_0.3_eV_of_the_valence_band_top_percent": {"N 2p": 85, "Ti 3d": 11, "Ca 3d": 1, "the rest": 3}, "shares_within_0.3_eV_of_the_conduction_band_bottom_percent": {"Ti 3d": 60, "N 2p": 35, "Ca 3d": 3, "the rest": 2}, "shares_of_the_highest_filled_state_percent": {"N 2p": 94, "Ti 3d": 3, "Ca 3d": 1, "the rest": 2}, "shares_of_the_lowest_empty_state_percent": {"Ti 3d": 47, "N 2p": 42, "Ca 3d": 8, "the rest": 3}}, "structure": {"cell": {"a": 2.992, "b": 9.951, "c": 15.671}, "sites": [["Ca", "4c", 0, 0.1512, 0.25], ["Ti", "8f", 0, 0.1045, 0.6378], ["Ti", "8f", 0, 0.3702, 0.5493], ["N", "4a", 0, 0, 0], ["N", "4c", 0, 0.8326, 0.25], ["N", "8f", 0, 0.2629, 0.0818], ["N", "8f", 0, 0.4726, 0.6516]], "relaxed_in": "r²SCAN", "starting_structure": "a calculated one from the Alexandria database"}, "ground_state": {"method": "r²SCAN", "program": "our DFT code", "energy_above_hull_meV_per_atom": 0, "magnetic_order": "none"}, "notes_on_the_results": {"notes": ["The remaining notes are on the crystal's structure and ground state.", "At its size, the gap in r²SCAN is typically 20 to 40% too narrow, by our tests, and can be under half the real one."]}, "run_times": {"this_property": ["Our DFT code, r²SCAN single point with density of states, 2 runs (22 atoms, 300 k-points, 1,444-point k-mesh for the density of states): 53 to 55 s each on 16 vCPUs (AMD EPYC).", "Of these, the runs added for the analysis of the shells (methods run: r²SCAN) used 15 vCPU-minutes.", "Of these, the runs added for the analysis of the band edges (methods run: r²SCAN) used 14 vCPU-minutes.", "A calculation may also rest on runs that weren't added for it."]}}